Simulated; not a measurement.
{"formula": "Sc0.5Gd1.5O3", "space_group": "Ia-3", "property": "random alloy", "of": {"alloy": "(Sc1-xGdx)2O3", "x": 0.75}, "method": {"name": "r²SCAN on a special quasirandom cell of 40 atoms, at 0 K and without the entropy of mixing; the gap is HSE06's without spin–orbit coupling, from that cell's highest filled level to its lowest empty one", "program": "The DFT code, and icet 4.0 for the arrangement"}, "notes": ["The gap is that of one small arrangement, whose outermost levels may lie on a few atoms, so it can differ in a larger cell.", "r²SCAN can choose the wrong magnetic order for an end member, or give one to a crystal that really has none.", "The cell holds only 4 Sc atoms, so it is a rough stand-in for a random alloy.", "The distances are means over each shared site's 6 nearest atoms.", "Sc is spread evenly over 2 kinds of site, though real atoms may prefer one.", "The formation energy is relative to ferromagnetic hcp Gd, hcp Sc (ferromagnetic in r²SCAN, unlike the real metal; the moments lower it by about 40 meV per atom) and O₂ molecules."], "values": {"band_gap_eV": 5.3, "mixing_energy_meV_per_atom": 33.0, "interaction_parameter_eV_per_shared_site": 0.44, "formation_energy_eV_per_atom": -3.723, "net_spin_moment_μB_per_atom": 0.0, "mean_sizes_of_spin_moments_in_atomic_spheres_μB": {"Gd": 6.84}, "density_g_per_cm3": 6.91, "volume_Å3_per_atom": 14.73, "volume_above_vegards_law_percent": 0.1, "mean_nearest_neighbour_distances_Å": {"Sc–O": 2.17, "Gd–O": 2.31}}, "structure": {"cell": {"a": 10.564}, "sites": [[{"Sc": 0.25, "Gd": 0.75}, "8a", 0, 0, 0], [{"Sc": 0.25, "Gd": 0.75}, "24d", 0.2819, 0, 0.25], ["O", "48e", 0.0987, 0.1412, 0.6295]], "relaxed_in": "r²SCAN", "starting_structure": "one between the relaxed Sc2O3 and Gd2O3, both begun in the structure of Sc2O3, which is a measured one from the Crystallography Open Database"}, "ground_state": {"method": "r²SCAN", "program": "dft", "energy_above_hull_meV_per_atom": 40}, "notes_on_the_results": {"notes": ["Among measured and predicted phases the hull is of Gd3ScO6 (R-3), and lies 7 meV per atom below the end members in this structure, from which the mixing energy is taken.", "The cell's spins were started in the ferrimagnetic order that was found for Gd2O3. No other start was tried, so a lower state may exist, and a real alloy's spins may be disordered. The mixing energy is taken from each end member's own lowest state, which for Sc2O3 has no moments.", "The structure is the supercell's average, in Sc2O3's symmetry, and the atoms lie up to 0.20 Å from its sites. A learned potential took the relaxation's first steps, and DFT finished it.", "The crystal lies 40 meV per atom above another structure of this formula, one built by analogy with a form of Ho₃ScO₆, in space group R-3. That structure has a formation energy of −3.763 eV per atom and 14.7 Å³ per atom, and is listed with 20 atoms in its primitive cell. On its own mesh of k-points, that structure's gap is 4.6 eV in r²SCAN (a full calculation may find another magnetic order, and a gap that differs by about 1 eV)."], "on_the_method": {"known_error": "In our tests on crystals other than halides to which it gave 4 to 6 eV, HSE06 missed 14 measured band gaps by 0.4 eV on average, nearly always too narrow, and 28 edges of absorption by as much, either way."}}, "run_times": {"this_property": ["The learned potential PET-MAD, first guess at the structure, which DFT may not use (40 atoms): 12 s on 4 vCPUs (AMD EPYC).", "r²SCAN single point, 2 runs (40 atoms, spin-polarised): 25 s (3×3×3 k-mesh) and 75 s (16 k-points, light settings) on 4 vCPUs.", "r²SCAN single point, 60 runs: from 10 s (40 atoms, 5×5×5 k-mesh) to 8.6 min (80 atoms, 2×2×2 k-mesh, spin-polarised, light settings) on 16 vCPUs, summing to 92 min.", "r²SCAN relaxation, 3 runs (40 atoms, 3×3×3 k-mesh): from 12 s (4 steps) to 4.9 min (spin-polarised, 5 steps) on 16 vCPUs, summing to 8.0 min.", "r²SCAN single point with band energies, 5 runs (40 atoms): from 8 s (3×3×3 k-mesh, bands at 25 k-points) to 7.2 min (4×4×4 k-mesh, bands at 80 k-points, spin-polarised) on 16 vCPUs, summing to 21 min.", "r²SCAN single point with band energies (40 atoms, 3×3×3 k-mesh, bands at 2 k-points): 10 s on 4 vCPUs (AMD EPYC).", "The learned potential PET-OMat, first guess at the structure, which DFT may not use (40 atoms): 8 s on 4 vCPUs (Intel Xeon).", "The learned potential PET-OMat, relaxations of the shaken end members, with the choice of their supercell (40 atoms): 21 s on 4 vCPUs (Intel Xeon).", "icet and the learned potential PET-OMat, search for a special quasirandom structure, and its relaxation to start DFT from (40 atoms): 24 s on 4 vCPUs (Intel Xeon).", "HSE06 single point with band energies (40 atoms, 2×2×2 k-mesh, bands at 1 k-point, spin-polarised): 6.7 min on 32 vCPUs (AMD EPYC).", "Together these used 36 vCPU-hours.", "Its runs, timed or not, include those on its pure end members."]}}